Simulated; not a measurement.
{"formula": "BaSrNI", "space_group": "R-3m", "property": "Bader charges", "method": {"name": "r²SCAN+rVV10, with Bader's analysis of the density", "program": "our DFT code", "known_error": "In our tests on over 100 crystals, our DFT code's and VASP's mean charges of an element differed by 0.01 e in the median, and by about 0.3 e at most, in perchlorates, where our DFT code's match a calculation with all the electrons."}, "notes": ["A Bader charge is not an oxidation state: in a salt it's usually smaller, and in an alloy it also counts how the atoms share the space.", "Our own script averages the atoms' charges, and gives any maximum of the density on a bond between two like atoms of a non-metal or metalloid to those atoms.", "The values leave out spin–orbit coupling.", "The remaining notes are on the crystal's structure and ground state.", "The gap in r²SCAN+rVV10 is typically 20 to 30% too narrow, by our tests."], "values": {"mean_charges_e": {"Ba": 1.3, "Sr": 1.44, "N": -1.93, "I": -0.81}, "mean_basin_volumes_Å3": {"Ba": 27.7, "Sr": 19.7, "N": 23.0, "I": 44.8}}, "structure": {"cell": {"a": 4.078, "c": 48.019}, "sites": [["Ba", "6c", 0, 0, 0.1097], ["Sr", "6c", 0, 0, 0.3856], ["N", "6c", 0, 0, 0.2543], ["I", "3a", 0, 0, 0], ["I", "3b", 0, 0, 0.5]], "relaxed_in": "r²SCAN+rVV10", "starting_structure": "a calculated one, made by putting other elements into a structure from the Materials Project or the Crystallography Open Database and relaxing it with the learned potential PET-OMat"}, "ground_state": {"method": "r²SCAN+rVV10", "program": "our DFT code", "energy_above_hull_meV_per_atom": 7, "magnetic_order": "none"}, "run_times": {"this_property": ["Our DFT code, r²SCAN+rVV10 single point with Bader charges (8 atoms, 196 k-points): 24 s on 4 vCPUs (Intel Xeon)."]}}